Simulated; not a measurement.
{"material": "amorphous Si₇₂Ca₁₇B₁₁ oxynitride with 59% N", "nominal_atomic_percent": {"B": 4.64, "Ca": 7.17, "N": 34.11, "O": 23.71, "Si": 30.37}, "how_its_cells_were_made": "The learned potential PET-MAD-S 1.6 cooled 6 melts of about 100 atoms (starting temperature 3900 to 4300 K) at 110 to 120 K/ps, with its pressure corrected to DFT's, to 45% of their starting temperature, and then to 300 K in a few ps. VASP, in r²SCAN+rVV10 without spin, then relaxed each glass's atoms and volume at 0 K. Springs kept the hot anions from pairing. So fast a quench leaves more disorder than a real glass has, and the composition may really crystallise or unmix.", "cell": "Number 5 of 6. One cell's values scatter about the glass's.", "atoms_in_the_cell": {"B": 4, "Ca": 8, "N": 34, "O": 23, "Si": 30}, "structure": {"method": "A learned potential's quench, last relaxed in r²SCAN+rVV10 by our DFT code.", "cubic_cell_side_angstrom": 10.483, "positions_angstrom": {"B": [[7.04, 5.75, 6.17], [9.48, 9.99, 0.43], [4.59, 1.14, 6.05], [3.84, 10.23, 8.06]], "Ca": [[5.32, 5.68, 3.72], [4.61, 2.6, 1.27], [4.98, 10.31, 3.6], [9.68, 8.32, 5.64], [8.72, 0.37, 3.69], [10.08, 1.31, 7.22], [5.44, 7.7, 7.11], [7.36, 2.76, 6.54]], "N": [[6.7, 3.74, 8.8], [3.41, 3.21, 9.76], [7.53, 6.67, 5.24], [8.95, 0.68, 1.17], [4.15, 5.5, 1.51], [9.72, 5.87, 9.25], [4.04, 1.02, 7.45], [1.75, 7.6, 5.85], [9.82, 3.7, 7.41], [9.65, 3.14, 2.45], [9.4, 10.0, 9.45], [6.48, 7.35, 2.63], [6.21, 4.61, 5.81], [9.13, 6.27, 2.14], [2.24, 9.75, 4.73], [0.75, 9.8, 7.21], [2.2, 5.83, 8.32], [3.98, 6.13, 6.11], [0.91, 4.29, 9.98], [3.82, 3.75, 7.37], [6.71, 6.12, 0.2], [1.59, 6.67, 0.86], [9.1, 3.02, 10.12], [2.26, 9.58, 1.05], [7.32, 6.1, 7.69], [6.67, 9.5, 7.78], [1.42, 2.59, 4.46], [4.82, 5.83, 9.17], [6.2, 8.98, 5.0], [10.1, 8.87, 1.19], [5.95, 1.03, 5.75], [0.96, 7.99, 9.38], [1.02, 1.78, 0.68], [9.73, 4.48, 4.52]], "O": [[9.38, 1.94, 5.06], [9.89, 6.22, 6.59], [0.74, 0.52, 3.08], [0.48, 7.79, 3.55], [6.68, 2.06, 0.46], [8.62, 8.56, 3.55], [9.2, 8.14, 7.82], [4.75, 0.15, 1.22], [1.51, 4.92, 5.77], [2.95, 1.24, 2.63], [7.71, 1.34, 8.57], [1.7, 2.04, 8.47], [3.52, 9.14, 7.23], [3.84, 3.96, 4.65], [2.98, 7.33, 3.2], [4.46, 8.02, 0.34], [7.35, 4.71, 2.59], [3.74, 10.13, 9.39], [3.64, 1.31, 5.04], [6.79, 0.67, 2.68], [8.46, 10.26, 5.94], [1.99, 4.92, 3.07], [6.97, 9.97, 10.46]], "Si": [[9.92, 4.16, 9.1], [2.24, 4.08, 4.43], [1.68, 0.58, 1.73], [9.7, 7.84, 2.5], [10.24, 4.72, 6.13], [2.21, 1.01, 4.16], [7.39, 6.25, 1.75], [4.96, 6.46, 0.34], [1.18, 8.32, 0.53], [2.66, 6.07, 2.06], [1.71, 2.85, 9.97], [2.41, 6.23, 6.64], [7.17, 0.62, 1.14], [6.84, 10.08, 6.17], [3.34, 2.35, 8.17], [10.23, 2.86, 4.07], [7.63, 10.18, 8.95], [1.94, 8.1, 4.2], [9.8, 2.21, 1.0], [2.08, 9.21, 6.41], [7.1, 7.86, 4.12], [1.01, 6.14, 9.65], [3.92, 9.56, 0.41], [3.55, 4.79, 8.74], [6.52, 5.35, 9.09], [9.0, 4.72, 2.95], [4.58, 4.55, 6.09], [7.51, 2.61, 9.62], [8.94, 6.56, 7.93], [10.45, 9.0, 8.5]]}}, "density": {"method": "The volume that VASP's r²SCAN+rVV10 gave after the learned potential's quench.", "known_error": "It was 4% from the measured density (root mean square) in 45 oxide glasses and dense films.", "g_per_cm3": 2.96}, "thermal_conductivity": {"method": "Calculated by the harmonic theory of Allen and Feldman, in r²SCAN+rVV10 without spin, by our plane-wave PAW DFT code. That relaxed the cell's atoms again at its volume, to 0.003 eV/Å, and found its force constants by perturbation theory, at 500 eV and Γ. They were interpolated to 4×4×4 wavevectors, with the long-ranged forces of the Born charges. A mode's diffusivity sums its couplings to the others by the heat flux, and we gave that sum's delta function a Gaussian's standard deviation of 1.7 meV, which is four spacings of the lower half of the modes. The modes have Bose–Einstein statistics, and the structure is frozen at every temperature. Anharmonicity, the long free paths of sound waves, any electrons' heat and a film's interfaces are left out.", "known_error": "It usually reads low, and it failed its check on films. For about 55 bulk oxide glasses at room temperature, it gave a median 0.8 of the measured value, and 0.65 to 1.1 for eight in ten. About a quarter of those were measured as diffusivities, which we multiplied by our own heat capacities. For 19 oxide and nitride films the median was 0.8 too, but that range was 0.5 to 1.6, and it predicted the changes between one laboratory's films no better than assuming none. In–Zn and In–Ga–Zn oxides read 0.45 to 0.75, and no oxide of Hf or Zr could be checked. Other temperatures are nearly unchecked, and the cold values can be much lower still, as Si₃N₄'s was at 100 K.", "at_300_k_w_per_m_k": 1.13, "along_x_y_and_z_at_300_k_w_per_m_k": [0.96, 1.18, 1.26], "by_temperature_w_per_m_k": {"100 K": 0.46, "150 K": 0.713, "200 K": 0.898, "250 K": 1.03, "300 K": 1.13, "400 K": 1.27, "500 K": 1.35, "600 K": 1.4}}, "dielectric_response": {"method": "Perturbation theory in r²SCAN+rVV10 by our DFT code, on a shifted 2×2×2 mesh, with the ions' part from the harmonic modes at Γ. One soft mode can dominate that part in a cell.", "known_error": "These weren't themselves checked against measurements. In 356 oxide cells both constants were a median 2% above those of a method in VASP, whose static constant erred by about 25% against measured oxides. That one was 1.6 to 1.8 times too high for five of nine films with much La or Zr, and only 0.4 to 0.6 of the four highest measured constants, those of Nb₂O₅, SrTa₂O₆, LaLuO₃ and a bismuth borate.", "electronic_dielectric_constant": 3.53, "static_dielectric_constant": 9.35, "mean_born_charges_e": {"B": 2.19, "Ca": 2.45, "N": -2.32, "O": -1.99, "Si": 3.22}}, "run_times": ["r²SCAN+rVV10 relaxation, perturbation theory with a field and Allen–Feldman sums in our DFT code (99 atoms): 431 s on 16 vCPUs (AMD EPYC)."]}